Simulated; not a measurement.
{"property": "capture of carriers at a defect's level", "host": "wurtzite ZnO", "formula": "ZnO", "space_group": "P6_3mc", "defect": "Cu on a site of Zn next to a vacancy of Zn", "symbol": "Cu_Zn–v_Zn", "level": "(-1/-2)", "series": ["Capture at the levels of Cu_Zn–v_Zn in wurtzite ZnO", "Capture at the (-1/-2) level of Cu_Zn in wurtzite ZnO, alone and with a neighbouring defect", "Capture at the (-1/-2) level of v_Zn in wurtzite ZnO, alone and with a neighbouring defect"], "method": "Every value is calculated by DFT, and not measured, in our plane-wave PAW DFT code. Each is under its method's name: the screened hybrid HSE06; DD-r²SCAN, which is r²SCAN with a share of 1/ε∞ = 0.229 of unscreened exact exchange; the middle-range hybrid HISS; or plain r²SCAN, whose gap is too narrow. The cell has 140 sites, on r²SCAN's lattice, with one mean-value k-point and smooth cutoffs centred on 510 eV (HSE06 and HISS) and 540 eV (DD-r²SCAN and r²SCAN). Each charge's start came from a search of many sites, shapes and spins in r²SCAN and HSE06, on an earlier build. HSE06 relaxed those starts. To find two states that a downhill path joins, one charge's structure is then given the other charge and relaxed. Each method relaxed both states at those spins, and followed each along the line through the minima, with closed shells kept unpolarised. Lower electronic states were searched for at both minima's structures, and not at the other points. The points take a looser SCF tolerance than the default, which moved a test's energy by under 0.2 meV. Where the carrier leaves its orbital on the defect, the difference of the two curves is extended as a straight line. Levels have Kumagai and Oba's correction (Phys. Rev. B 89, 195205), and count from that method's own band edges. The ions beyond the cell are added, as a second vibration that a point charge displaces, to the relaxation energies, Huang–Rhys factors, light, barriers and cross-sections. Cross-sections follow Alkauskas, Yan and Van de Walle (Phys. Rev. B 90, 075202), on each method's anharmonic curves. All take HSE06's electron–phonon coupling with the bands within 26 meV of the edge, uncorrected for the cell's charge, and a point charge's Sommerfeld factor at HSE06's harmonic mean mass. That analysis is by our own code. There is no spin–orbit coupling, dispersion term, vibrational entropy or narrowing of the gap by vibrations.", "lab_check": {"result": "This kind missed most of the marks that were set before it was compared with measurements. Only its levels passed. The figures are HSE06's, mostly for Si, Ge and GaN, and no gate oxide or silicon nitride was checked.", "levels": "Passed in HSE06 and DD-r²SCAN, and missed in the other two. 55 of 57 were found, and missed by 0.13 eV on average (10% of the gap), and by up to 0.67. DD-r²SCAN's missed by 0.13, HISS's by 0.18 and r²SCAN's by 0.28. Differences within a host missed by 0.14 eV, which is 90% of their mean size, though those over 0.2 eV had the right sign in 93% of pairs. The only three in oxides (Ga₂O₃ and ZnO) were all about 0.4 eV too shallow (34 to 71% of their depth). HSE06's gaps of GaN and AlN are 8% too narrow, and the other hybrids' 5 to 16% too wide. Oxides' gaps may be further off.", "relaxation_energies": "Missed. 20 were too large by 0.17 eV on average (53% of the measured mean), as an offset and not a factor, and the other hybrids' were larger still. In GaN about 0.07 eV of that comes from how the measured ones are defined. Changes within a host were good to 28%, and those over 0.1 eV had the right sign in 96% of pairs. Ten phonon energies were 37% too low, largely as they leave out the ions beyond the cell.", "light": "Missed. All 16 energies were too low, by 0.45 eV on average (17%; DD-r²SCAN's missed by 12% and HISS's by 11%) and by up to 1.3 in ZnO, though changes over 0.2 eV within a host all had the right sign. Ten widths in GaN were within 11% on average, but their order was unreliable.", "cross_sections": "Missed badly. 30 of 44 got a value. The 16 that release under three times their relaxation energy were off by a median factor of 10, and by up to 10⁵. The other 14 were off by a median factor of about 6,000, and by up to 10¹⁰ or more, nearly all too low, as were all 7 at attractive centres.", "barriers": "Missed. The cross-sections' own had a value for only 11, which missed by 0.02 eV on average, or as much as their size. Of the 16 classical barriers on the curves, 8 were under 0.1 eV, and the rest were 0.12 to 2.3 eV. So a high barrier or a small cross-section here doesn't show that the real capture is slow."}, "known_error": "A random sample, of 69 levels of 25 defects, was repeated in HSE06 in a cell about twice as large, at one k-point. In gaps over 2 eV the levels moved by 0.3% of the gap on average, the relaxation energies by 1.5% of their mean and the barriers by 5% of theirs. In narrower gaps those were 1.3%, 7% and 27%, the last mostly in a few cases. Cross-sections typically moved under twofold, but at worst by over 10⁵ (in Ge). By the later, fuller set of those repeats, about one in nine distances between the minima, and one in seven Huang–Rhys factors, moved by 10% or more. Searching 26 crossings in all coordinates changed their barriers by about 20% of their mean, and lowered 5 by over 0.1 eV. In a small cell, VASP's HSE06 repeated 172 sums of the two relaxation energies to 0.3% of their mean in the wider gaps, and to 0.5% in the narrower. In one more it ended in another electronic state, and was 55% higher. A barrier that rests on an extended curve is rough. Searching 61 defects again, with three times the random moves, found a lower state at 7 of their 183 stable charges (4%).", "definitions": "Q is the mass-weighted distance along the straight line from the higher charge's minimum (x = 0) to the lower's (x = 1). A charge's relaxation energy is its energy at the other's structure above its own minimum. Its phonon energy is from the cell's curvature along Q about that minimum, and its Huang–Rhys factor counts the phonons in its relaxation. A barrier on the curves is the least classical energy at which the two states meet, with the carrier at its band's edge. Tunnelling or a crossing off the line can make a real activation energy far lower, and a repulsive centre's field adds to it. Marcus's is (released − λ)²/4λ, for the mean relaxation energy λ, where the two are within twofold. A capture is inverted if it releases more than the final charge's relaxation energy. Light's energies are vertical ones, between the level and that band's edge. They're given where they lie in the gap and both charges keep the carrier on the defect, and don't show that it glows. A width is at half height, for a Gaussian. It takes one vibration along the line for all those in the cell, and so is narrower than they would give wherever soft and stiff ones both take part. A cross-section is for direct capture by many phonons alone, into one final structure, and is the coefficient over √(3kT/m), with the density-of-states mass. It leaves out capture through excited or hydrogen-like states, other vibrations, Auger capture and light, so a real one can be far larger. The carrier is taken to be in its band, though many oxides trap holes by themselves. A host's atom between the sites, with an empty site beside it, has sometimes just swung aside by about 1 Å, with its bonds whole. A small v is a vacancy.", "notes_with_values_in_HSE06_unless_they_name_another_method": ["Some of these results are doubtful; see the notes after them."], "band_gap_eV": {"HSE06": 2.54, "DD-r²SCAN": 3.35, "HISS": 3.46, "r²SCAN": 1.26}, "level_above_valence_band_eV": {"HSE06": 1.13, "DD-r²SCAN": 1.51, "HISS": 1.48, "r²SCAN": 0.85}, "distance_between_the_minima_u½Å": {"HSE06": 2.31, "DD-r²SCAN": 2.73, "HISS": 3.12, "r²SCAN": 1.76}, "longest_move_of_an_atom_Å": {"HSE06": 0.2, "DD-r²SCAN": 0.23, "HISS": 0.28, "r²SCAN": 0.15}, "part_of_each_relaxation_energy_from_ions_beyond_the_cell_eV": 0.21, "states": [{"charge": -1, "net_spin_μB": 2, "structure_in_HSE06": "One Cu lies on a 4-fold site of Zn, with 4 O at 1.77 to 1.97 Å. A 4-fold site of Zn is empty, 3.19 Å from the Cu.", "relaxation_energy_eV": {"HSE06": 0.56, "DD-r²SCAN": 0.66, "HISS": 0.8, "r²SCAN": 0.37}, "phonon_energy_meV": {"HSE06": 26, "DD-r²SCAN": 23, "HISS": 22, "r²SCAN": 23}, "Huang_Rhys_factor": {"HSE06": 16.0, "DD-r²SCAN": 23.0, "HISS": 30.0, "r²SCAN": 10.0}}, {"charge": -2, "net_spin_μB": 1, "structure_in_HSE06": "One Cu lies on a 4-fold site of Zn, with 4 O at 1.82 to 2.08 Å. A 4-fold site of Zn is empty, 2.99 Å from the Cu.", "relaxation_energy_eV": {"HSE06": 0.71, "DD-r²SCAN": 0.84, "HISS": 1.06, "r²SCAN": 0.45}, "phonon_energy_meV": {"HSE06": 28, "DD-r²SCAN": 27, "HISS": 29, "r²SCAN": 25}, "Huang_Rhys_factor": {"HSE06": 21.0, "DD-r²SCAN": 26.0, "HISS": 33.0, "r²SCAN": 13.0}}], "electron_capture": {"reaction": "Cu_Zn–v_Zn(-1) + e⁻ → Cu_Zn–v_Zn(-2)", "centre": "repulsive", "energy_released_eV": {"HSE06": 1.42, "DD-r²SCAN": 1.84, "HISS": 1.98, "r²SCAN": 0.41}, "barrier_on_the_curves_eV": {"r²SCAN": 0.0}, "Marcus's_barrier_eV": {"HSE06": 0.24, "DD-r²SCAN": 0.4, "HISS": 0.29, "r²SCAN": 0.0}, "emitted_light_eV": {"HSE06": 0.71, "DD-r²SCAN": 1.0, "HISS": 0.92}, "its_width_at_0_K_eV": {"HSE06": 0.4, "DD-r²SCAN": 0.42, "HISS": 0.46}, "absorbed_light_that_frees_the_carrier_eV": {"HSE06": 1.97, "DD-r²SCAN": 2.5, "HISS": 2.78, "r²SCAN": 0.78}, "doubts_on_the_cross_section": "The coupling along the line is very weak, as it is where symmetry forbids it, so other vibrations, or a band just past the edge, may carry the capture.", "direct_multiphonon_cross_section_at_300_K_cm²": {"HSE06": 8.5e-22, "DD-r²SCAN": 1.3e-22, "HISS": 8.3e-22}, "its_range_among_the_hybrids_in_decades": 0.8, "in_HSE06": {"coupling_eV_per_u½Å": 0.0024, "coupling_taken_at": "Cu_Zn–v_Zn(-1)", "Sommerfeld_factor_at_300_K": 0.017, "coefficient_at_300_K_cm³_per_s": 2e-14, "cross_section_cm²": {"150 K": 5.5e-23, "450 K": 4.4e-21}, "its_activation_energy_near_300_K_eV": 0.11}}, "hole_capture": {"reaction": "Cu_Zn–v_Zn(-2) + h⁺ → Cu_Zn–v_Zn(-1)", "centre": "attractive", "energy_released_eV": {"HSE06": 1.13, "DD-r²SCAN": 1.51, "HISS": 1.48, "r²SCAN": 0.85}, "barrier_rests_on_an_extended_curve_in": "HSE06, DD-r²SCAN, HISS and r²SCAN", "Marcus's_barrier_eV": {"HSE06": 0.1, "DD-r²SCAN": 0.19, "HISS": 0.08, "r²SCAN": 0.12}, "emitted_light_eV": {"HSE06": 0.57, "DD-r²SCAN": 0.85, "HISS": 0.68, "r²SCAN": 0.48}, "its_width_at_0_K_eV": {"HISS": 0.38, "r²SCAN": 0.31}, "absorbed_light_that_frees_the_carrier_eV": {"HSE06": 1.84, "DD-r²SCAN": 2.35, "HISS": 2.54}, "direct_multiphonon_cross_section_at_300_K_cm²": {"HSE06": 1.3e-14, "DD-r²SCAN": 4.5e-16, "HISS": 4e-15, "r²SCAN": 4.8e-15}, "its_range_among_the_hybrids_in_decades": 1.5, "in_HSE06": {"coupling_eV_per_u½Å": 0.021, "coupling_taken_at": "Cu_Zn–v_Zn(-1)", "Sommerfeld_factor_at_300_K": 30.0, "coefficient_at_300_K_cm³_per_s": 1.2e-07, "cross_section_cm²": {"150 K": 1.2e-14, "450 K": 1.7e-14}, "its_activation_energy_near_300_K_eV": 0.01}}, "agreement_between_methods": {"the_level_lies": {"in the gap's lower half": "HSE06, DD-r²SCAN and HISS", "in the gap's upper half": "r²SCAN"}, "the_lower_barrier_on_the_curves_is": {"neither, within 0.05 eV or both too high": "HSE06, DD-r²SCAN and HISS", "the electron's": "r²SCAN"}, "the_electron's_capture_is": {"inverted": "HSE06, DD-r²SCAN and HISS", "not inverted": "r²SCAN"}, "the_hole's_capture_is": {"inverted": "HSE06, DD-r²SCAN, HISS and r²SCAN"}, "range_of_λ_among_the_hybrids_as_percent_of_its_mean": 39}, "atoms_in_HSE06": {"orbital_that_takes_the_carrier": "By Löwdin's projections at x = 0.5 and one k-point, which can make like atoms differ, it has 39% on O1 (mostly p), 31% on Cu1 (mostly d) and 10% on O2 (mostly p), and 3% on the half of the atoms that is furthest from the defect.", "bonds_and_near_distances_that_change_most_Å_from_-1_to_-2": ["O1–O2 3.22 → 3.45", "O3–Cu1 1.963 → 2.077", "O4–Cu1 1.965 → 2.077", "O1–Zn2 1.970 → 1.881", "Zn1–O1 1.967 → 1.881", "O1–O7 3.843 → 3.764", "O6–O7 3.575 → 3.640", "O5–O7 3.567 → 3.629", "Zn3–O2 1.996 → 1.943", "O1–Cu1 1.768 → 1.817"], "shortest_distances_between_a_vacancy's_neighbours_Å": ["O–O 3.51 → 3.56 (3.24 in the perfect crystal)", "O–O 3.57 → 3.63 (3.21 in the perfect crystal)", "O–O 3.57 → 3.64 (3.21 in the perfect crystal)", "O–O 3.69 → 3.71 (3.24 in the perfect crystal)", "O–O 3.70 → 3.73 (3.24 in the perfect crystal)", "O–O 3.84 → 3.76 (3.21 in the perfect crystal)"], "columns": "atom | place at x = 0, in Å from the defect's middle | move to x = 1, in Å | moments at x = 0 and 1, in μB | Bader charges likewise", "nearest_atoms": ["Cu1 | 0.81 0.47 -1.29 | -0.13 -0.08 0.13 | 0.97 0.76 | 1.36 1.21", "O1 | 1.15 0.66 0.43 | 0.00 0.01 0.14 | 0.52 0.10 | -0.99 -1.25", "O2 | -0.72 -0.42 -1.96 | -0.09 -0.05 -0.07 | 0.17 0.04 | -1.22 -1.29", "O3 | 2.39 -0.50 -1.92 | 0.00 0.01 -0.01 | 0.09 0.04 | -1.27 -1.29", "O4 | 0.76 2.33 -1.93 | 0.01 -0.01 0.00 | 0.09 0.04 | -1.27 -1.29", "O5 | -2.54 0.56 0.62 | -0.02 0.01 -0.02 | 0.00 0.00 | -1.29 -1.29", "O6 | -0.79 -2.49 0.61 | 0.00 -0.03 -0.02 | 0.00 0.00 | -1.28 -1.29", "O7 | -0.79 -0.46 3.55 | 0.00 0.00 0.04 | 0.00 0.00 | -1.30 -1.30", "Zn1 | 2.47 -0.51 1.29 | -0.01 0.04 0.01 | 0.02 0.00 | 1.32 1.31", "Zn2 | 0.79 2.40 1.29 | 0.03 -0.02 0.01 | 0.02 0.00 | 1.32 1.31", "Zn3 | -0.80 -0.46 -3.95 | -0.01 -0.01 -0.02 | 0.01 0.00 | 1.31 1.30"]}, "curves_in_HSE06": {"columns": "x | Q in u½Å | the cell's energy in eV above its own minimum, of Cu_Zn–v_Zn(-1) | of Cu_Zn–v_Zn(-2). Brackets mark a point that the curve leaves out, as one charge's electrons are changing their state there or before it, and a dash one that wasn't obtained.", "points": ["-2.42 | -5.59 | 2.581 | (4.939)", "-1.76 | -4.06 | 1.391 | 3.392", "-1.15 | -2.66 | 0.600 | 2.151", "-0.57 | -1.32 | 0.146 | 1.190", "0.00 | 0.00 | 0.000 | 0.498", "0.25 | 0.58 | 0.027 | 0.283", "0.50 | 1.15 | 0.106 | 0.127", "0.75 | 1.73 | 0.229 | 0.032", "1.00 | 2.31 | (0.350) | 0.000", "1.52 | 3.51 | (0.582) | 0.142", "2.08 | 4.79 | (1.077) | 0.598", "2.66 | 6.12 | – | 1.391", "3.28 | 7.57 | – | 2.582"]}, "host_crystal": {"primitive_cell_Å": ["3.2354 0.0000 0.0000", "-1.6177 2.8020 0.0000", "0.0000 0.0000 5.2115"], "supercell_matrix": [[2, 4, -1], [1, -3, -1], [-4, -3, -1]], "nearest_image_Å": 12.4, "means_over_directions_in_r²SCAN": {"optical_permittivity": 4.36, "static_permittivity": 9.08, "mean_longitudinal_optical_phonon_meV": 70}, "masses_of_one_band_and_valley_in_HSE06": {"electron": {"density_of_states": 0.25, "harmonic_mean": 0.25}, "hole": {"density_of_states": 1.7, "harmonic_mean": 0.7}}}, "notes_on_the_results": {"notes_with_values_in_HSE06_unless_they_name_another_method": ["This Cu_Zn–v_Zn(-1) lies 0.03 eV above the lowest that was found at that charge. The level between the two charges' lowest states is at 1.16 eV from the valence band's edge.", "In HSE06 and DD-r²SCAN the carrier changes its orbital on the defect between the minima. The curves keep to one orbital, so barriers beyond that change are less sure."]}, "run_times": ["HSE06 relaxation and search for lower electronic states in our DFT code, 3 runs (139 atoms): 34 to 54 s each on one H100.", "HSE06 in our DFT code: both charges' relaxations, the points of both curves, and the searches for lower electronic states (139 atoms): 331 s on one H100.", "HSE06 relaxation of the perfect supercell, and band edges in the primitive cell, in our DFT code (140 atoms): 13 s on one H200.", "HSE06 electron–phonon couplings with the band edges in our DFT code (139 atoms): 161 s on one H100.", "DD-r²SCAN in our DFT code: both charges' relaxations, the points of both curves, and the searches for lower electronic states (139 atoms): 451 s on one H100.", "DD-r²SCAN relaxation of the perfect supercell, and band edges in the primitive cell, in our DFT code (140 atoms): 17 s on one H200.", "HISS in our DFT code: both charges' relaxations, the points of both curves, and the searches for lower electronic states (139 atoms): 361 s on one H100.", "HISS relaxation of the perfect supercell, and band edges in the primitive cell, in our DFT code (140 atoms): 26 s on one H200.", "r²SCAN in our DFT code: both charges' relaxations, the points of both curves, and the searches for lower electronic states (139 atoms): 1,256 s on 32 vCPUs (AMD EPYC 9755).", "r²SCAN relaxation of the perfect supercell, and band edges in the primitive cell, in our DFT code (140 atoms): 12 s on 32 vCPUs (AMD EPYC)."]}